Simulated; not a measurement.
{"formula": "Tl4CeY3S8", "space_group": "R-3m", "property": "Bader charges", "method": {"name": "r²SCAN+rVV10, with Bader's analysis of the density", "program": "our DFT code", "known_error": "In our tests on over 100 crystals, our DFT code's and VASP's mean charges of an element differed by 0.01 e in the median, and by about 0.3 e at most, in perchlorates, where our DFT code's match a calculation with all the electrons."}, "notes": ["A Bader charge is not an oxidation state: in a salt it's usually smaller, and in an alloy it also counts how the atoms share the space.", "Our own script averages the atoms' charges, and gives any maximum of the density on a bond between two like atoms of a non-metal or metalloid to those atoms.", "The values leave out spin–orbit coupling.", "The remaining notes are on the crystal's structure and ground state.", "r²SCAN leaves the 4f electron of trivalent Ce at the Fermi level, which can make an insulator a metal. A partly filled 4f shell has several states in r²SCAN, and a calculation can end in one that is up to 0.1 eV per atom above the lowest.", "Beside the open 4f shell of trivalent Ce, Eu or Yb, the gap in r²SCAN+rVV10 usually opens at the 4f levels, and was 4 to 8 times too narrow in our tests on five oxides.", "With spin–orbit coupling a gap in r²SCAN+rVV10 is usually too narrow, so it needn't be nearer the real one than the gap without.", "r²SCAN+rVV10 can choose the wrong magnetic order, or give one to a crystal that really has none."], "caution": "The crystal's structure or ground state is in some doubt; see the notes after the results.", "structure": {"cell": {"a": 8.09, "c": 22.318}, "sites": [["Tl", "3a", 0, 0, 0], ["Tl", "9e", 0.5, 0, 0], ["Ce", "3b", 0, 0, 0.5], ["Y", "9d", 0.5, 0, 0.5], ["S", "6c", 0, 0, 0.2331], ["S", "18h", 0.1622, 0.8378, 0.0992]], "relaxed_in": "r²SCAN+rVV10", "starting_structure": "a calculated one from the Alexandria database"}, "values": {"mean_charges_e": {"Tl": 0.61, "Ce": 1.86, "Y": 2.02, "S": -1.3}, "mean_basin_volumes_Å3": {"Tl": 29.8, "Ce": 19.9, "Y": 14.6, "S": 29.8}}, "ground_state": {"method": "r²SCAN+rVV10", "program": "our DFT code", "energy_above_hull_meV_per_atom": 5, "magnetic_order": "ferromagnetic", "kind_of_order_is_decided_in_this_method": false}, "notes_on_the_results": {"notes": ["The remaining notes are on the crystal's structure and ground state.", "The magnetic order is undecided, since the lowest states are too close to rank with confidence. The spins lie 8.1 Å or more apart and hardly couple, so they would be paramagnetic at all but the lowest temperatures."]}, "run_times": {"this_property": ["Our DFT code, r²SCAN+rVV10 single point with Bader charges (16 atoms, 100 k-points, spin-polarised): 46 s on 16 vCPUs (Intel Xeon)."]}}